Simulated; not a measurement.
{"formula": "Tl2SnTeS5", "space_group": "Cmc2_1", "property": "Mössbauer parameters", "of": {"nucleus": "119Sn"}, "method": {"name": "r²SCAN+rVV10", "program": "dft", "known_error": "In our tests its isomer shifts missed 27 measured ones by 0.12 mm/s on average, and its splittings were typically a quarter off, and too large for tin(II)."}, "notes": ["The parameters are for atoms at rest. Velocities are for the γ ray of 23.87 keV. The splitting has the sign of eQVzz, for the excited level's tabulated quadrupole moment Q of −132 mb (Stone, IAEA, INDC(NDS)-0833, 2021).", "The isomer shift is against CaSnO₃ or SnO₂, from the density at the nucleus by a straight line that is fitted to the measured shifts of 27 sites. How well it ranks similar crystals hasn't been tested.", "Spin–orbit coupling is left out, which can move the gradients at and beside Tl, Sn and Te. In our tests it moved some heavy elements' by next to nothing, and Bi's in Bi₂Se₃ by over half.", "The remaining notes are on the crystal's structure and ground state.", "The ground state's two gaps alone don't show whether spin–orbit coupling has inverted the bands."], "caution": "The crystal's structure or ground state is in some doubt; see the notes after the results.", "values": {"sites": {"Sn": {"isomer_shift_mm_per_s": 1.37, "quadrupole_splitting_mm_per_s": 0.89, "Vzz_1e21_V_per_m2": -10.6, "asymmetry": 0.33, "Vzz_axis": "at 13° to its shortest bond (to S)"}}}, "structure": {"cell": {"a": 3.893, "b": 18.37, "c": 13.35}, "sites": [["Tl", "4a", 0, 0.111, 0], ["Tl", "4a", 0, 0.1369, 0.3697], ["Sn", "4a", 0, 0.4437, 0.2573], ["Te", "4a", 0, 0.2211, 0.6547], ["S", "4a", 0, 0.0376, 0.6457], ["S", "4a", 0, 0.2862, 0.0269], ["S", "4a", 0, 0.3173, 0.3095], ["S", "4a", 0, 0.3458, 0.6835], ["S", "4a", 0, 0.487, 0.904]], "relaxed_in": "r²SCAN+rVV10", "starting_structure": "a calculated one from the Alexandria database"}, "ground_state": {"method": "r²SCAN+rVV10", "program": "dft", "energy_above_hull_meV_per_atom": 41, "magnetic_order": "none"}, "notes_on_the_results": {"notes": ["By Löwdin's projections, Sn's valence shell holds 1.18 s and 1.98 p electrons, of which the p orbital along the axis of Vzz holds 0.69 electrons, and the two across it 0.65 each on average. These counts move charge from anions to cations, so they compare only between sites with like neighbours, and to about 0.03 electron. In our tests an imbalance of under 0.2 electron followed the gradient poorly. In a few test crystals an s electron was worth about +3.6 mm/s of shift, and a p electron −0.4.", "The remaining notes are on the crystal's structure and ground state.", "In r²SCAN+rVV10, a gap as narrow as this crystal's is often half the real one, or less."]}, "run_times": {"this_property": ["r²SCAN+rVV10 single point with electric field gradients (18 atoms, 80 k-points): 31 s on 16 vCPUs (Intel Xeon).", "r²SCAN+rVV10 single point (18 atoms, 80 k-points): 30 s on 16 vCPUs (Intel Xeon).", "Together these used 16 vCPU-minutes."]}}